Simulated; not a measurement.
{"material": "amorphous Y₀.₉Ti₀.₁O₀.₉₄N₀.₄ on monolayer WSe₂", "family": "amorphous insulators on monolayer channels", "design": {"channel": "WSe2", "host": "Y", "guest": "Ti", "share": 0.1, "nitrogen": 0.3}, "what": "one periodic stack of amorphous Y₀.₉Ti₀.₁O₀.₉₄N₀.₄ and monolayer WSe₂, with two interfaces", "formula": "Ti5W12Y45H8N21O50Se24", "method": "A stack is periodic, with one perfect trigonal prismatic sheet of 12 formula units between the two faces of a film of the insulator. The film was melted and quenched alone by the learned potential PET-MAD, with every mass set to 25 u, and four hydrogens on each face, which extra anions balance (two H₂O in an oxide). Restraints kept it within 21 Å, the anions apart, and each hydrogen on an anion near its face. That potential, with D3's dispersion, laid the sheet on the film and set the stack's height. Then r²SCAN+rVV10 relaxed its atoms for up to about eight steps at Γ, and r²SCAN at one other k-point lined up the sheet and the film's middle by the potentials at their atoms. The insulator's edges are medians over 6 cells of the glass alone, which PET-MAD quenched and r²SCAN relaxed. They are from PBE0 with 1/ε∞ of exact exchange, in one snapshot of PET-MAD's zero-point and 300 K vibrations. The sheet is cut from the 2H crystal, as r²SCAN+rVV10 relaxes that. Its edges are the free sheet's in HSE06, each moved as spin–orbit coupling moves r²SCAN's. The code is our DFT code, but for the crystal, the spin–orbit shifts and the glass's ε∞, which are VASP's.", "check_against_measurements": {"summary": "This method failed its check, against 20 barriers for holes by photoemission on MoS₂ and WS₂ of one or more layers. A change of insulator was 1.31 eV off (root mean square), where 0.5 was allowed and predicting no change gives 1.28. The values were 1.0 eV off, and the worst, one each of TiO₂ and ZnO, 2.5 eV. Three changes of channel on silica were 0.95 eV off, against 0.57. Six conduction edges by internal photoemission were from 0.4 eV too low to 1.4 eV too high. These figures are from before hydrogen was tethered to the anions in the melt. The channel's gap, which the barrier for electrons subtracts, is unchecked, as are the density, the permittivity and the bonds.", "properties": {}}, "caveats": ["The barriers rest on the dipoles of the film's faces, which the potential and the assumed amount of hydrogen set, and the standard errors leave that out. The potential feels no long-range field, and nothing keeps a film unpolarised. So a stack's barriers are for the film's middle, between faces whose own can differ by 2 eV. An insulator that is grown on a sheet may meet it quite differently, and its screening of the sheet's gap isn't included.", "A stack has a gap if r²SCAN gives it over 0.3 eV at its one k-point. The others are averaged in, and the mean is unsound if they are the majority.", "By our own rule, a cell is partly crystallised if its cations' strongest Bragg peak is over half a perfect crystal's. Glassy ones have 0.15 to 0.4 of it, and some lie between.", "The hybrid's gaps of these glasses can miss those of real films by about 2 eV either way. Silica's is 9.9 eV against a measured 8.9 (Afanas'ev and Stesmans, 2000).", "The quick quench leaves defects in some films, such as molecules of water, or silicon with under four anions."], "this_stack": {"electron_barrier_ev": 2.545, "hole_barrier_ev": -0.273, "r2scan_gap_at_one_k_point_ev": 0.61}, "mean_of_all_stacks": {"electron_barrier_ev": 2.295, "hole_barrier_ev": -0.026, "percent_with_a_gap": 100.0}, "partly_crystallised": false, "strongest_bragg_peak_of_the_cations": 0.284, "closest_pair_across_without_hydrogen": {"atoms": "Se–Y", "angstrom": 2.97}, "hydrogens_on_no_anion": 0, "oxygens_with_two_or_more_hydrogens": 0, "quench_ps": 13.8, "structure_from_learned_potential": {"lattice_angstrom": [[11.424, 0.0, 0.0], [-5.712, 9.894, 0.0], [0.0, 0.0, 25.142]], "sites_fractional": [["W", 0.1646, 0.6853, 0.0649], ["Se", 0.8313, 0.3496, 0.9973], ["Se", 0.8311, 0.3503, 0.1305], ["W", 0.3279, 0.014, 0.0653], ["Se", 0.9989, 0.6824, 0.9974], ["Se", 0.9966, 0.6834, 0.1302], ["W", 0.1666, 0.1842, 0.0633], ["Se", 0.8311, 0.8481, 0.9959], ["Se", 0.8312, 0.8501, 0.1291], ["W", 0.3306, 0.515, 0.0653], ["Se", 0.9989, 0.1851, 0.9973], ["Se", 0.9947, 0.1819, 0.126], ["W", 0.4983, 0.8517, 0.0643], ["Se", 0.1668, 0.5195, 0.9994], ["Se", 0.1638, 0.5177, 0.1311], ["W", 0.4968, 0.3531, 0.0647], ["Se", 0.1652, 0.0165, 0.9976], ["Se", 0.1605, 0.0151, 0.1304], ["W", 0.6672, 0.6832, 0.0636], ["Se", 0.3313, 0.3512, 0.9976], ["Se", 0.3299, 0.3495, 0.1314], ["W", 0.8284, 0.0135, 0.062], ["Se", 0.4979, 0.6814, 0.0001], ["Se", 0.5007, 0.6848, 0.1295], ["W", 0.6676, 0.1827, 0.0644], ["Se", 0.3306, 0.8508, 0.9985], ["Se", 0.3322, 0.8502, 0.1315], ["W", 0.832, 0.5166, 0.0636], ["Se", 0.4968, 0.1835, 0.0012], ["Se", 0.4987, 0.1838, 0.1291], ["W", 0.9969, 0.8487, 0.0633], ["Se", 0.6644, 0.5155, 0.9975], ["Se", 0.6663, 0.518, 0.1302], ["W", 0.9974, 0.3527, 0.0638], ["Se", 0.6625, 0.0161, 0.9967], ["Se", 0.6666, 0.0158, 0.13], ["Y", 0.6774, 0.2381, 0.8243], ["O", 0.0913, 0.7717, 0.4704], ["Y", 0.3551, 0.2904, 0.5942], ["Y", 0.265, 0.3386, 0.7226], ["O", 0.8869, 0.7574, 0.5938], ["O", 0.86, 0.7372, 0.8211], ["Y", 0.5677, 0.2131, 0.3859], ["N", 0.9756, 0.9666, 0.5145], ["O", 0.235, 0.2926, 0.528], ["Y", 0.304, 0.0026, 0.6765], ["Ti", 0.8189, 0.8138, 0.5382], ["N", 0.4665, 0.9433, 0.5336], ["O", 0.0192, 0.5545, 0.7771], ["N", 0.4084, 0.8699, 0.6781], ["Y", 0.6325, 0.6619, 0.4114], ["Y", 0.3963, 0.9103, 0.8475], ["O", 0.0207, 0.0512, 0.3125], ["Y", 0.6845, 0.0198, 0.5617], ["O", 0.8125, 0.8644, 0.3923], ["O", 0.2714, 0.7305, 0.3809], ["N", 0.6633, 0.8049, 0.567], ["Y", 0.0588, 0.1299, 0.2331], ["Y", 0.7584, 0.128, 0.2799], ["Y", 0.0544, 0.8538, 0.7819], ["Y", 0.6888, 0.552, 0.8443], ["N", 0.1222, 0.4445, 0.8689], ["O", 0.0014, 0.3544, 0.5508], ["Y", 0.6746, 0.5861, 0.6184], ["N", 0.7192, 0.8977, 0.7234], ["O", 0.8259, 0.4575, 0.8699], ["O", 0.674, 0.2739, 0.3032], ["O", 0.6294, 0.602, 0.3309], ["Ti", 0.4598, 0.1045, 0.5337], ["Y", 0.0052, 0.9098, 0.4292], ["O", 0.4883, 0.1345, 0.8779], ["Ti", 0.9027, 0.3919, 0.3877], ["N", 0.8635, 0.7074, 0.2586], ["O", 0.3723, 0.5664, 0.2507], ["O", 0.8916, 0.2998, 0.8134], ["O", 0.2797, 0.2074, 0.2646], ["O", 0.7961, 0.0814, 0.4897], ["O", 0.2924, 0.7278, 0.804], ["O", 0.8642, 0.503, 0.5425], ["Y", 0.4247, 0.4285, 0.2998], ["N", 0.835, 0.2025, 0.3686], ["Y", 0.0352, 0.2172, 0.8197], ["O", 0.3, 0.0275, 0.4801], ["Y", 0.2165, 0.6809, 0.7246], ["N", 0.1223, 0.1443, 0.418], ["Y", 0.1395, 0.9149, 0.5412], ["O", 0.2579, 0.3077, 0.8122], ["O", 0.8609, 0.0437, 0.866], ["Ti", 0.1247, 0.7166, 0.3403], ["O", 0.2837, 0.6521, 0.4949], ["O", 0.2348, 0.4365, 0.3383], ["O", 0.7953, 0.134, 0.6414], ["Ti", 0.9801, 0.4719, 0.8417], ["Y", 0.823, 0.3438, 0.6007], ["Y", 0.1571, 0.425, 0.6089], ["Y", 0.4431, 0.8968, 0.3124], ["Y", 0.6946, 0.4485, 0.4927], ["N", 0.0329, 0.2506, 0.7332], ["O", 0.1467, 0.7384, 0.5759], ["Y", 0.5929, 0.3568, 0.7149], ["Y", 0.3497, 0.7799, 0.5946], ["N", 0.1131, 0.8167, 0.7015], ["O", 0.3592, 0.5935, 0.594], ["Y", 0.3333, 0.2652, 0.4541], ["O", 0.5725, 0.0195, 0.7999], ["O", 0.5178, 0.4998, 0.6803], ["Y", 0.3452, 0.8611, 0.4554], ["N", 0.5832, 0.361, 0.8025], ["Y", 0.0567, 0.5718, 0.5022], ["O", 0.5143, 0.001, 0.4013], ["Y", 0.7523, 0.4998, 0.3085], ["O", 0.4274, 0.4935, 0.4453], ["O", 0.5408, 0.4655, 0.5552], ["N", 0.7585, 0.425, 0.4076], ["N", 0.3337, 0.0834, 0.5889], ["O", 0.2261, 0.7417, 0.2801], ["N", 0.7691, 0.4767, 0.6541], ["O", 0.5338, 0.7683, 0.4397], ["O", 0.9858, 0.0011, 0.7733], ["N", 0.0142, 0.2932, 0.2582], ["O", 0.2475, 0.9705, 0.8207], ["N", 0.0629, 0.5123, 0.6603], ["Y", 0.2261, 0.0867, 0.3384], ["O", 0.6997, 0.2407, 0.7322], ["Y", 0.3629, 0.1933, 0.811], ["Y", 0.2731, 0.5499, 0.4162], ["O", 0.6511, 0.9235, 0.3234], ["O", 0.8401, 0.0037, 0.238], ["Y", 0.6174, 0.0195, 0.7132], ["O", 0.5716, 0.4074, 0.2548], ["N", 0.0496, 0.4159, 0.4336], ["O", 0.5188, 0.2506, 0.4746], ["Y", 0.5328, 0.6783, 0.7219], ["O", 0.7415, 0.671, 0.4855], ["N", 0.9922, 0.5353, 0.3308], ["Y", 0.8059, 0.8614, 0.3016], ["O", 0.3172, 0.5518, 0.7396], ["Y", 0.0454, 0.2365, 0.3583], ["Y", 0.3454, 0.5802, 0.8312], ["Y", 0.9261, 0.3667, 0.7239], ["O", 0.3928, 0.0552, 0.3201], ["O", 0.6404, 0.2074, 0.5601], ["Y", 0.0196, 0.2017, 0.4948], ["Y", 0.6987, 0.9866, 0.4127], ["O", 0.5525, 0.0339, 0.246], ["O", 0.1904, 0.2681, 0.6419], ["Y", 0.1621, 0.5155, 0.2741], ["Y", 0.7695, 0.8684, 0.8078], ["Y", 0.988, 0.6596, 0.6398], ["O", 0.433, 0.7592, 0.8904], ["Y", 0.492, 0.1891, 0.2519], ["O", 0.0935, 0.8576, 0.3567], ["O", 0.4114, 0.279, 0.3692], ["Y", 0.9296, 0.0576, 0.6919], ["N", 0.367, 0.1993, 0.7198], ["Y", 0.4805, 0.6314, 0.5213], ["N", 0.5718, 0.654, 0.8076], ["H", 0.9617, 0.7442, 0.2478], ["H", 0.4202, 0.6102, 0.2185], ["H", 0.97, 0.3005, 0.2235], ["H", 0.8117, 0.6784, 0.2233], ["H", 0.4877, 0.1622, 0.9142], ["H", 0.8266, 0.0545, 0.8994], ["H", 0.1236, 0.425, 0.9084], ["H", 0.4954, 0.7706, 0.9182]]}, "structure_after_r2scan": {"lattice_angstrom": [[11.424, 0.0, 0.0], [-5.712, 9.894, 0.0], [0.0, 0.0, 25.142]], "sites_fractional": [["W", 0.1998, 0.719, 0.0626], ["Se", 0.8651, 0.3841, 0.9953], ["Se", 0.8658, 0.3857, 0.1293], ["W", 0.363, 0.049, 0.0634], ["Se", 0.0317, 0.7169, 0.9956], ["Se", 0.0308, 0.718, 0.1282], ["W", 0.2012, 0.2186, 0.0614], ["Se", 0.8639, 0.8825, 0.9944], ["Se", 0.8661, 0.8855, 0.1288], ["W", 0.3637, 0.5503, 0.0632], ["Se", 0.0317, 0.2183, 0.9957], ["Se", 0.03, 0.2173, 0.1249], ["W", 0.5315, 0.8868, 0.0631], ["Se", 0.2007, 0.5539, 0.996], ["Se", 0.1974, 0.5519, 0.1297], ["W", 0.5311, 0.3878, 0.0633], ["Se", 0.1997, 0.051, 0.9954], ["Se", 0.1953, 0.05, 0.129], ["W", 0.7012, 0.7182, 0.0628], ["Se", 0.366, 0.3868, 0.9954], ["Se", 0.3638, 0.3842, 0.1299], ["W", 0.8617, 0.0473, 0.061], ["Se", 0.5331, 0.7183, 0.9982], ["Se", 0.533, 0.719, 0.1291], ["W", 0.7014, 0.2177, 0.063], ["Se", 0.3653, 0.8858, 0.9962], ["Se", 0.3648, 0.8841, 0.1304], ["W", 0.8636, 0.5497, 0.062], ["Se", 0.5324, 0.2196, 0.999], ["Se", 0.5325, 0.2188, 0.1285], ["W", 0.0306, 0.8847, 0.0614], ["Se", 0.6975, 0.5511, 0.9955], ["Se", 0.699, 0.5513, 0.1295], ["W", 0.0321, 0.3882, 0.0618], ["Se", 0.6963, 0.0507, 0.9952], ["Se", 0.7002, 0.0506, 0.1297], ["Y", 0.6567, 0.2136, 0.8235], ["O", 0.0916, 0.7677, 0.4695], ["Y", 0.35, 0.2833, 0.5978], ["Y", 0.2473, 0.3157, 0.724], ["O", 0.8677, 0.7406, 0.5964], ["O", 0.8389, 0.7137, 0.8175], ["Y", 0.5659, 0.2138, 0.3873], ["N", 0.9712, 0.9547, 0.517], ["O", 0.2355, 0.2853, 0.5299], ["Y", 0.2888, 0.9829, 0.6763], ["Ti", 0.8093, 0.8009, 0.5394], ["N", 0.4626, 0.9381, 0.534], ["O", 0.0014, 0.5318, 0.779], ["N", 0.3921, 0.8497, 0.6788], ["Y", 0.6278, 0.6574, 0.4127], ["Y", 0.3764, 0.8857, 0.8469], ["O", 0.0165, 0.0634, 0.3142], ["Y", 0.6803, 0.0126, 0.5603], ["O", 0.8072, 0.8598, 0.3924], ["O", 0.2694, 0.7318, 0.379], ["N", 0.652, 0.7957, 0.5642], ["Y", 0.0571, 0.1428, 0.2356], ["Y", 0.7577, 0.1334, 0.2808], ["Y", 0.037, 0.8347, 0.7815], ["Y", 0.668, 0.5308, 0.8424], ["N", 0.1012, 0.4289, 0.8734], ["O", 0.9918, 0.3326, 0.5527], ["Y", 0.6618, 0.5756, 0.6234], ["N", 0.7002, 0.8721, 0.7224], ["O", 0.8047, 0.4364, 0.8715], ["O", 0.6689, 0.2753, 0.304], ["O", 0.6244, 0.5953, 0.3324], ["Ti", 0.4568, 0.0996, 0.5343], ["Y", 0.9971, 0.8981, 0.4306], ["O", 0.4714, 0.1082, 0.8796], ["Ti", 0.8999, 0.3942, 0.3877], ["N", 0.862, 0.7108, 0.2587], ["O", 0.371, 0.5698, 0.2513], ["O", 0.8708, 0.2753, 0.8153], ["O", 0.276, 0.2084, 0.2642], ["O", 0.7931, 0.07, 0.4884], ["O", 0.273, 0.7051, 0.8039], ["O", 0.8676, 0.4978, 0.5447], ["Y", 0.4229, 0.4291, 0.3001], ["N", 0.8314, 0.2044, 0.3686], ["Y", 0.0129, 0.1898, 0.8188], ["O", 0.3016, 0.0236, 0.4803], ["Y", 0.198, 0.6611, 0.7239], ["N", 0.1176, 0.1366, 0.4212], ["Y", 0.141, 0.9105, 0.541], ["O", 0.2371, 0.2862, 0.8143], ["O", 0.8376, 0.0186, 0.8672], ["Ti", 0.1222, 0.7204, 0.3397], ["O", 0.2829, 0.6485, 0.4965], ["O", 0.2332, 0.4338, 0.3391], ["O", 0.7807, 0.1142, 0.6425], ["Ti", 0.9572, 0.4475, 0.8433], ["Y", 0.8183, 0.3335, 0.6017], ["Y", 0.1451, 0.4089, 0.6114], ["Y", 0.4408, 0.8982, 0.3128], ["Y", 0.6933, 0.4421, 0.4964], ["N", 0.0136, 0.2309, 0.7338], ["O", 0.1434, 0.7338, 0.5769], ["Y", 0.5733, 0.3329, 0.7153], ["Y", 0.3453, 0.7688, 0.5936], ["N", 0.0978, 0.7988, 0.7016], ["O", 0.3484, 0.5776, 0.5965], ["Y", 0.3324, 0.2621, 0.4559], ["O", 0.5546, 0.9949, 0.8004], ["O", 0.4937, 0.4735, 0.6816], ["Y", 0.347, 0.8593, 0.455], ["N", 0.562, 0.3373, 0.8028], ["Y", 0.0563, 0.5688, 0.5019], ["O", 0.5125, 0.0006, 0.3998], ["Y", 0.7492, 0.5009, 0.3087], ["O", 0.4236, 0.4889, 0.4467], ["O", 0.5357, 0.4592, 0.5571], ["N", 0.7579, 0.4258, 0.4092], ["N", 0.3312, 0.0777, 0.5896], ["O", 0.2231, 0.7446, 0.2791], ["N", 0.7526, 0.4611, 0.655], ["O", 0.5201, 0.7608, 0.433], ["O", 0.969, 0.9839, 0.7747], ["N", 0.0086, 0.3047, 0.2539], ["O", 0.2266, 0.9465, 0.8237], ["N", 0.043, 0.4921, 0.6602], ["Y", 0.2207, 0.0878, 0.3392], ["O", 0.681, 0.2187, 0.7328], ["Y", 0.342, 0.1698, 0.8122], ["Y", 0.2798, 0.5566, 0.4164], ["O", 0.6526, 0.9279, 0.3214], ["O", 0.8421, 0.008, 0.2359], ["Y", 0.601, 0.9975, 0.7128], ["O", 0.5701, 0.4099, 0.2527], ["N", 0.0502, 0.421, 0.4312], ["O", 0.5169, 0.2479, 0.4743], ["Y", 0.5107, 0.6551, 0.7239], ["O", 0.7404, 0.6637, 0.4855], ["N", 0.9894, 0.5397, 0.3299], ["Y", 0.8087, 0.8683, 0.3021], ["O", 0.2965, 0.5283, 0.7405], ["Y", 0.045, 0.2422, 0.3665], ["Y", 0.3193, 0.5542, 0.8317], ["Y", 0.9076, 0.3477, 0.7251], ["O", 0.3861, 0.0528, 0.3203], ["O", 0.6393, 0.204, 0.5577], ["Y", 0.0161, 0.1808, 0.5001], ["Y", 0.6952, 0.9834, 0.4116], ["O", 0.5514, 0.0394, 0.2445], ["O", 0.1759, 0.2485, 0.643], ["Y", 0.1605, 0.5188, 0.2775], ["Y", 0.7512, 0.8474, 0.8068], ["Y", 0.9748, 0.6445, 0.638], ["O", 0.4033, 0.7302, 0.8964], ["Y", 0.4875, 0.1903, 0.2537], ["O", 0.0854, 0.859, 0.3551], ["O", 0.4088, 0.2784, 0.3688], ["Y", 0.9116, 0.0393, 0.6919], ["N", 0.347, 0.1739, 0.7225], ["Y", 0.47, 0.6126, 0.5247], ["N", 0.5498, 0.6366, 0.8111], ["H", 0.9606, 0.7487, 0.2481], ["H", 0.4264, 0.6232, 0.2221], ["H", 0.9606, 0.3181, 0.2217], ["H", 0.8103, 0.6807, 0.2235], ["H", 0.4736, 0.1506, 0.9129], ["H", 0.7907, 0.0401, 0.8937], ["H", 0.0991, 0.3908, 0.9103], ["H", 0.4957, 0.7525, 0.9015]]}, "definitions": "The barrier for holes is the channel's valence edge less the insulator's, and that for electrons is the insulator's conduction edge less the channel's. By our own rule, the glass's valence edge passes over one filled level for every 20 anions, which in oxides usually puts it 0.2 to 0.7 eV under the highest, and with nitrogen can put it further. Its conduction edge passes over up to as many empty levels that are spread over fewer than ten atoms.", "run_times": ["r²SCAN and HSE06 on the channel in our DFT code, 2 runs (3 to 12 atoms): 24 to 45 s each on 16 vCPUs (AMD EPYC, Intel Xeon).", "melt, quench and vibrations of the glass with PET-MAD, 6 runs (101 atoms): 1,977 to 2,449 s each on 4 vCPUs (AMD EPYC).", "r²SCAN relaxation of the glass in our DFT code, 6 runs (101 atoms): 224 to 475 s each on 16 vCPUs (AMD EPYC, Intel Xeon).", "levels of the glass in our DFT code, once with HSE06 and twice with dielectric-dependent PBE0, 6 runs (101 atoms): 258 to 420 s each on 16 vCPUs (AMD EPYC).", "melt and quench of the film with PET-MAD, 16 runs (129 atoms): 1,129 to 3,115 s each on 4 vCPUs (AMD EPYC, Intel Xeon).", "relaxation of the sheet on the film with PET-MAD and D3, 16 runs (165 atoms): 224 to 1,116 s each on 4 vCPUs (AMD EPYC, Intel Xeon).", "r²SCAN+rVV10 relaxation of the stack in our DFT code, 16 runs (165 atoms): 97 to 572 s each on 16 vCPUs (AMD EPYC, Intel Xeon)."]}